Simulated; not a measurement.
{"formula": "RbTl2TaF8", "space_group": "P2/m", "property": "effective masses", "method": {"name": "r²SCAN without spin–orbit coupling or phonons, as the bare bands' conductivity masses, averaged over each edge's carriers at 300 K", "program": "The DFT code and BoltzTraP2 26.3.1", "known_error": "In our tests against HSE06 with spin–orbit coupling, r²SCAN's mean masses were 8% off for the electrons of 12 semiconductors and 13% off for the holes of nine, which were mostly too light."}, "notes": ["A carrier's mass is the harmonic mean over directions.", "The distance to the next band is the least at one k-point, among the states within 0.1 eV of the edge.", "Spin–orbit coupling on its heavy atoms can change the masses markedly.", "Coordinates of k are in the reciprocal axes of the conventional cell.", "The remaining notes are on the crystal's structure and ground state.", "The gap of a halide in r²SCAN is typically 25 to 35% too narrow, by our tests."], "structure": {"cell": {"a": 4.775, "b": 8.154, "c": 6.621, "beta": 94.86}, "sites": [["Rb", "1a", 0, 0, 0], ["Tl", "2l", 0.5, 0.235, 0.5], ["Ta", "1b", 0, 0.5, 0], ["F", "2m", 0.4831, 0, 0.2719], ["F", "2n", 0.3488, 0.5, 0.1598], ["F", "4o", 0.1203, 0.3303, 0.8272]], "relaxed_in": "r²SCAN", "starting_structure": "a calculated one from the Alexandria database"}, "values": {"electron_mass_mₑ": 1.2, "electron_masses_by_direction_mₑ": {"at 12° from the normal to the bc plane": 0.69, "at 12° from c": 1.8, "along b": 2.4}, "electron_density_of_states_mass_mₑ": 1.3, "effective_density_of_conduction_states_at_300_K_per_cm3": 3.7e+19, "conduction_bottom_at": "zone-boundary point k = (0.5, 0, 0)", "distance_to_the_next_conduction_band_eV": 0.16, "hole_mass_mₑ": 2.6, "hole_masses_by_direction_mₑ": {"along b": 1.1, "at 4° from the normal to the bc plane": 5.6, "at 4° from c": 23}, "hole_density_of_states_mass_mₑ": 3.7, "effective_density_of_valence_states_at_300_K_per_cm3": 1.8e+20, "valence_top_at": "zone-boundary point k = (0.5, 0, −0.5)", "distance_to_the_next_valence_band_eV": 0.76}, "ground_state": {"method": "r²SCAN", "program": "dft", "energy_above_hull_meV_per_atom": 87, "magnetic_order": "none"}, "run_times": {"this_property": ["r²SCAN single point with band energies, 5 runs (12 atoms, 45 k-points): from 8 s (bands at 70 k-points) to 10 s (bands at 320 k-points) on 16 vCPUs (Intel Xeon), summing to 46 s.", "BoltzTraP2, band interpolation and Boltzmann transport (12 atoms, 5 bands, 566 irreducible k-points): 4 s on 4 vCPUs (AMD EPYC).", "Together these used 13 vCPU-minutes."]}}